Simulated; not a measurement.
{"material": "amorphous SiO₂/largely crystalline HfO₂ with an oxide layer of 75% La and 25% Nb", "family": "dipole layers between amorphous silica and largely crystalline hafnia", "design": {"dopant": "Nb", "codopant": "La", "share": 75}, "added_cations_1e14_per_cm2": {"La": 5.44, "Nb": 1.81}, "method": "Learned potentials made this structure. NEP89 quenched the two films, and PET-MAD relaxed them, and then, with every mass set to 25 u, melted the middle of the stack at 5000 K, held it at 3200 K for 4.5 ps, cooled it to 1400 K in 9 ps and then to 100 K, and relaxed it. r²SCAN at 500 eV (PAW, Γ point, dipole correction) then relaxed it for up to 12 steps, towards 0.12 eV/Å. Atoms tagged 0 stayed where the potentials put them, and those tagged 2 moved as one body. The undoped stacks' and crystalline oxides' values were calculated beforehand in the DFT code, with the same PAW files. A threshold shift is the vacuum step of a blank, which is the same stack with a layer of HfO₂, less this stack's.", "check_against_measurements": "This method missed its check: for six elements, differences between mean shifts were 0.32 V off, where 0.25 was allowed and predicting no change gives 0.44. That supports a large change's direction, and not its size. The other quantities are unchecked. No measured shift was compared for Nb.", "limits": "There is no silicon channel, gate metal or fixed charge, and the layer was put at the interface by hand. The potentials have no explicit long-range electrostatics. PET-MAD's energies favour large dipoles more than r²SCAN's do, so it probably exaggerates differences between layers. The slab's free faces can set its gap. The melt's height is fixed by an assumed volume for each oxide, which the added thickness mostly repeats.", "note": "This is one small glass. Its step scatters from glass to glass by 0.6 to 1.2 V, depending on the layer, so only the mean of many is a prediction. A state's shares are as the DFT code divides it among the atoms, and another division would give other shares.", "zero_of_the_shifts": "The blank only adds HfO₂ to HfO₂, which should shift nothing, yet its vacuum step lies 0.26 ± 0.05 V from that of the stack with no layer, for an unknown cause. So the zero of these shifts is unsure by about that much, and those from the blank were mostly more negative than the measured ones.", "threshold_shift_of_all_cells_V": {"mean": -0.548, "standard_error": 0.065, "cells": 128, "mean_from_the_stack_with_no_layer": -0.283}, "r2SCAN": {"vacuum_step_hafnia_less_silica_eV": -1.056, "slab_gap_eV": 3.945, "highest_filled_state_shares": {"O": 0.91, "Si": 0.02, "Hf": 0.0, "La": 0.06, "Nb": 0.01}, "lowest_empty_state_shares": {"O": 0.32, "Si": 0.0, "Hf": 0.04, "La": 0.06, "Nb": 0.58}, "threshold_shift_V": -0.173, "largest_force_left_eV_per_angstrom": 0.09, "dopants": {"La": {"effective_coordination_number": 5.48, "oxygen_bond_angstrom": 2.436, "share_of_its_oxygens_on_Si": 0.37, "share_of_its_oxygens_on_Hf": 0.63}, "Nb": {"effective_coordination_number": 4.23, "oxygen_bond_angstrom": 1.9, "share_of_its_oxygens_on_Si": 0.1, "share_of_its_oxygens_on_Hf": 0.6}}, "Si_O_Si_bridges": 41, "oxygens_on_one_Si": 14, "O_O_bonds": 0}, "structure_from_the_learned_potentials": {"cell_angstrom": [10.5, 10.5, 30.0], "elements": "O Si O O Si Si O O O O O Si O Si O Si O O Si O O O O Si Si O Si O Si O Si O O O Si Si O O Si O O O Si O Si O Si Si Si O O O Si Si O O O Si O O O O O O O Si O O O O O O O O O Hf Hf O O O O O O O O Hf O O O O O O O Hf O O O O O O Hf Hf O O O O Hf O Hf Hf O O O Hf Hf O O O O Hf O O O Hf O Hf O O O Hf Hf Hf O Hf O Hf O Hf Hf Hf Hf O O Hf O O La La La O Nb O O La La O O Nb O O O O La O O O", "tags": "1000001100100110001011011011110010101011100100010011000011100010000010102122111222221221122212122111122111111221111212211121222222222211112211111111111111111111111111", "positions_angstrom": [[8.514, 9.239, 9.8], [5.124, 1.172, 6.402], [5.323, 3.706, 8.74], [8.865, 1.651, 6.105], [7.66, 2.62, 6.624], [10.136, 1.412, 7.075], [0.969, 8.502, 13.934], [3.167, 0.514, 10.818], [8.237, 4.099, 6.372], [4.528, 6.225, 8.746], [10.29, 5.971, 15.284], [8.641, 9.618, 8.232], [7.549, 8.554, 5.38], [1.502, 0.494, 11.173], [1.095, 0.408, 12.707], [0.167, 6.698, 8.766], [8.772, 8.165, 7.53], [3.753, 8.69, 9.207], [2.794, 9.91, 9.556], [9.89, 0.076, 7.954], [1.571, 5.239, 11.86], [7.452, 2.048, 12.764], [0.75, 8.021, 7.97], [9.13, 5.388, 14.254], [3.968, 6.995, 15.958], [2.434, 0.303, 8.266], [7.3, 8.796, 10.816], [7.385, 7.792, 12.052], [3.157, 5.13, 11.481], [3.175, 4.38, 10.027], [5.025, 7.752, 8.791], [9.002, 6.321, 5.562], [6.193, 1.9, 10.499], [10.246, 2.674, 8.104], [0.473, 10.067, 13.975], [6.013, 2.256, 8.937], [4.457, 6.738, 17.468], [3.163, 4.462, 7.343], [10.106, 2.574, 9.804], [4.001, 4.088, 12.394], [7.094, 10.279, 11.557], [3.552, 1.296, 6.022], [1.809, 5.321, 7.041], [0.941, 1.581, 20.941], [9.44, 5.14, 6.59], [1.423, 5.681, 8.594], [2.34, 0.419, 6.656], [0.046, 5.344, 11.342], [8.935, 7.883, 5.922], [7.305, 10.165, 7.508], [1.348, 9.605, 10.304], [9.393, 10.089, 14.017], [4.047, 4.688, 8.735], [1.264, 8.144, 6.421], [5.156, 1.198, 8.04], [0.493, 4.634, 6.32], [6.153, 8.168, 9.854], [7.54, 1.347, 11.337], [8.832, 1.708, 10.423], [9.471, 5.82, 8.068], [0.996, 1.225, 6.25], [10.416, 8.448, 5.517], [9.636, 5.381, 12.685], [2.024, 6.709, 6.174], [6.22, 2.295, 5.912], [6.49, 9.203, 6.459], [7.465, 2.416, 8.228], [5.609, 8.139, 7.315], [10.354, 6.674, 10.371], [2.268, 9.375, 6.134], [0.877, 1.785, 10.439], [5.518, 10.246, 5.725], [4.465, 5.096, 24.57], [3.0, 8.368, 16.023], [6.949, 10.344, 22.802], [8.424, 3.345, 24.189], [10.44, 8.655, 18.921], [6.851, 8.663, 20.818], [2.899, 1.746, 16.88], [1.699, 3.342, 22.803], [4.467, 8.594, 24.566], [6.946, 3.346, 22.806], [9.672, 3.353, 22.602], [4.467, 1.594, 24.566], [3.274, 8.556, 20.226], [5.834, 5.096, 23.096], [4.425, 10.347, 22.609], [5.81, 3.357, 19.087], [9.092, 10.06, 19.22], [1.7, 6.841, 22.805], [2.025, 1.59, 24.616], [9.719, 1.597, 24.555], [3.999, 0.161, 14.053], [0.586, 5.092, 23.088], [0.079, 3.355, 18.625], [7.279, 8.596, 24.617], [2.024, 5.089, 24.618], [3.759, 0.852, 19.569], [0.973, 3.652, 16.297], [8.606, 4.663, 20.099], [7.332, 2.522, 14.81], [0.589, 8.591, 23.086], [4.421, 6.847, 22.611], [0.77, 5.098, 20.98], [0.797, 8.596, 20.886], [3.075, 2.867, 14.494], [4.655, 1.89, 18.05], [6.553, 0.378, 18.811], [4.958, 5.234, 18.872], [0.59, 1.591, 23.085], [7.28, 1.594, 24.616], [6.248, 1.522, 21.079], [1.341, 10.203, 18.7], [7.705, 0.129, 20.525], [7.078, 3.309, 20.602], [2.025, 8.593, 24.617], [6.767, 0.467, 14.894], [6.948, 6.844, 22.807], [1.702, 10.342, 22.8], [1.103, 7.449, 15.547], [9.074, 7.179, 19.307], [4.012, 6.471, 11.657], [9.718, 5.097, 24.562], [10.344, 3.276, 20.543], [9.72, 8.593, 24.557], [8.425, 6.843, 24.19], [4.42, 3.35, 22.611], [9.672, 6.846, 22.601], [7.278, 5.094, 24.62], [3.17, 3.341, 24.195], [8.426, 10.343, 24.187], [5.837, 1.594, 23.095], [9.675, 10.345, 22.601], [3.172, 10.341, 24.193], [8.645, 1.342, 16.561], [7.627, 6.679, 20.563], [8.667, 2.015, 20.435], [2.063, 6.794, 20.519], [3.171, 6.841, 24.195], [5.838, 8.595, 23.094], [2.279, 10.402, 20.441], [6.196, 5.142, 21.009], [3.543, 5.61, 20.063], [3.24, 10.47, 15.735], [10.083, 4.054, 10.438], [4.794, 10.438, 17.07], [4.609, 1.981, 12.844], [9.939, 5.426, 17.929], [7.558, 8.77, 14.242], [6.131, 2.19, 16.628], [2.733, 3.75, 15.991], [2.738, 5.88, 15.642], [7.228, 9.018, 16.677], [5.163, 8.786, 18.859], [5.75, 5.778, 13.05], [8.784, 3.902, 14.821], [7.85, 6.354, 14.355], [7.074, 0.336, 16.828], [1.198, 0.187, 15.328], [5.068, 7.107, 14.824], [3.958, 3.935, 17.535], [1.168, 6.795, 18.758], [0.325, 1.436, 17.31], [10.495, 8.272, 16.902], [6.403, 6.673, 19.02], [5.899, 3.644, 14.205]]}, "structure_after_r2SCAN": {"cell_angstrom": [10.5, 10.5, 30.0], "elements": "O Si O O Si Si O O O O O Si O Si O Si O O Si O O O O Si Si O Si O Si O Si O O O Si Si O O Si O O O Si O Si O Si Si Si O O O Si Si O O O Si O O O O O O O Si O O O O O O O O O Hf Hf O O O O O O O O Hf O O O O O O O Hf O O O O O O Hf Hf O O O O Hf O Hf Hf O O O Hf Hf O O O O Hf O O O Hf O Hf O O O Hf Hf Hf O Hf O Hf O Hf Hf Hf Hf O O Hf O O La La La O Nb O O La La O O Nb O O O O La O O O", "tags": "1000001100100110001011011011110010101011100100010011000011100010000010102122111222221221122212122111122111111221111212211121222222222211112211111111111111111111111111", "positions_angstrom": [[8.544, 9.226, 9.792], [5.124, 1.172, 6.402], [5.323, 3.706, 8.74], [8.865, 1.651, 6.105], [7.66, 2.62, 6.624], [10.136, 1.412, 7.075], [1.125, 8.564, 13.804], [3.204, 0.533, 10.783], [8.237, 4.099, 6.372], [4.528, 6.225, 8.746], [10.475, 6.021, 15.144], [8.641, 9.618, 8.232], [7.549, 8.554, 5.38], [1.545, 0.53, 11.155], [1.166, 0.511, 12.692], [0.167, 6.698, 8.766], [8.772, 8.165, 7.53], [3.753, 8.69, 9.207], [2.806, 9.915, 9.557], [9.89, 0.076, 7.954], [1.616, 5.281, 11.851], [7.539, 2.071, 12.703], [0.75, 8.021, 7.97], [9.252, 5.415, 14.218], [4.178, 7.085, 15.817], [2.434, 0.303, 8.266], [7.322, 8.794, 10.794], [7.429, 7.768, 12.005], [3.201, 5.183, 11.458], [3.17, 4.394, 10.021], [5.025, 7.752, 8.791], [9.002, 6.321, 5.562], [6.229, 1.893, 10.486], [10.246, 2.674, 8.104], [0.582, 10.11, 13.938], [6.013, 2.256, 8.937], [4.742, 6.828, 17.298], [3.163, 4.462, 7.343], [10.147, 2.583, 9.792], [4.104, 4.162, 12.333], [7.132, 10.279, 11.526], [3.552, 1.296, 6.022], [1.809, 5.321, 7.041], [1.267, 1.701, 20.783], [9.44, 5.14, 6.59], [1.423, 5.681, 8.594], [2.34, 0.419, 6.656], [0.092, 5.354, 11.315], [8.935, 7.883, 5.922], [7.305, 10.165, 7.508], [1.368, 9.625, 10.318], [9.502, 10.085, 13.97], [4.047, 4.688, 8.735], [1.264, 8.144, 6.421], [5.156, 1.198, 8.04], [0.493, 4.634, 6.32], [6.161, 8.196, 9.835], [7.595, 1.34, 11.3], [8.876, 1.696, 10.378], [9.471, 5.82, 8.068], [0.996, 1.225, 6.25], [10.416, 8.448, 5.517], [9.656, 5.375, 12.628], [2.024, 6.709, 6.174], [6.22, 2.295, 5.912], [6.49, 9.203, 6.459], [7.465, 2.416, 8.228], [5.609, 8.139, 7.315], [10.367, 6.692, 10.364], [2.268, 9.375, 6.134], [0.93, 1.81, 10.399], [5.518, 10.246, 5.725], [4.844, 5.214, 24.42], [3.191, 8.429, 15.909], [7.328, 10.463, 22.653], [8.803, 3.464, 24.04], [10.745, 8.756, 18.766], [7.156, 8.774, 20.664], [3.122, 1.855, 16.753], [2.078, 3.46, 22.654], [4.846, 8.712, 24.417], [7.325, 3.464, 22.657], [10.05, 3.472, 22.452], [4.846, 1.713, 24.418], [3.579, 8.679, 20.085], [6.213, 5.214, 22.947], [4.803, 10.465, 22.46], [6.106, 3.464, 18.93], [9.399, 10.201, 19.002], [2.078, 6.96, 22.656], [2.404, 1.708, 24.468], [10.098, 1.716, 24.406], [4.139, 0.243, 14.028], [0.965, 5.211, 22.939], [0.327, 3.462, 18.494], [7.658, 8.715, 24.468], [2.403, 5.208, 24.469], [4.026, 0.996, 19.447], [1.188, 3.806, 16.209], [8.916, 4.79, 19.96], [7.475, 2.569, 14.738], [0.968, 8.709, 22.937], [4.8, 6.966, 22.462], [1.123, 5.201, 20.833], [1.107, 8.716, 20.728], [3.114, 2.934, 14.339], [4.9, 2.014, 17.92], [6.812, 0.471, 18.693], [5.246, 5.328, 18.683], [0.968, 1.71, 22.936], [7.659, 1.712, 24.467], [6.58, 1.643, 20.928], [1.656, 10.286, 18.514], [8.013, 0.253, 20.346], [7.383, 3.429, 20.442], [2.404, 8.712, 24.468], [6.933, 0.494, 14.836], [7.327, 6.963, 22.658], [2.081, 10.461, 22.651], [1.323, 7.479, 15.373], [9.378, 7.314, 19.196], [4.059, 6.524, 11.59], [10.097, 5.216, 24.413], [10.662, 3.392, 20.408], [10.098, 8.712, 24.408], [8.804, 6.962, 24.041], [4.798, 3.469, 22.462], [10.051, 6.964, 22.452], [7.656, 5.213, 24.47], [3.549, 3.459, 24.046], [8.804, 10.462, 24.038], [6.215, 1.713, 22.946], [10.054, 10.464, 22.452], [3.55, 10.46, 24.044], [8.879, 1.395, 16.41], [7.916, 6.784, 20.404], [8.986, 2.124, 20.289], [2.377, 6.909, 20.372], [3.55, 6.959, 24.046], [6.216, 8.714, 22.946], [2.569, 10.51, 20.28], [6.512, 5.247, 20.87], [3.875, 5.757, 19.903], [3.395, 10.53, 15.707], [10.125, 4.066, 10.412], [5.015, 10.53, 16.964], [4.692, 2.031, 12.767], [10.21, 5.554, 17.804], [7.635, 8.764, 14.207], [6.391, 2.266, 16.54], [2.932, 3.821, 15.862], [2.984, 5.948, 15.485], [7.424, 9.054, 16.637], [5.459, 8.854, 18.713], [5.865, 5.806, 12.936], [8.935, 3.935, 14.805], [7.971, 6.371, 14.354], [7.323, 0.382, 16.735], [1.335, 0.209, 15.282], [5.264, 7.245, 14.664], [4.209, 4.027, 17.39], [1.476, 6.905, 18.627], [0.52, 1.533, 17.231], [10.747, 8.255, 16.773], [6.723, 6.742, 18.844], [6.018, 3.678, 14.135]]}, "run_times": ["melt and quench of 2 cells with the learned potential PET-MAD, 64 runs (166 atoms): 2,450 to 6,468 s each on 4 vCPUs (AMD EPYC, Intel Xeon).", "r²SCAN relaxation, 128 runs (166 atoms): 124 to 1,191 s each on 16 vCPUs (AMD EPYC, Intel Xeon).", "HSE06 single point, 4 runs (166 atoms): 526 to 824 s each on 16 vCPUs (AMD EPYC, Intel Xeon)."]}